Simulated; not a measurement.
{"molecule": "TiO(OH)2", "what": "How dihydroxooxotitanium ionises, takes up an electron and breaks into ions, in the gas", "formula": "H2O3Ti", "ligands": {"OH": "hydroxo"}, "about": "Each species is calculated as one molecule in vacuum, in its lowest form found. Molecules are chosen to fill series, and some have never been made.", "series": ["The ions of MO(OH)2, in the gas", "The ions of Ti(O)X2, in the gas", "The ions of TiO(OH)ₙ, in the gas", "Ions by the loss of O from MO(OH)2, in the gas", "Ions by the loss of O from Ti(O)X2, in the gas", "Ions by the loss of O from TiO(OH)ₙ, in the gas", "Ions by the loss of OH from MO(OH)2, in the gas", "Ions by the loss of X from Ti(O)X2, in the gas"], "method": {"program": "PySCF 2.15.1, with density fitting. Our own code converges most of its orbitals, by direct minimisation, moves the atoms, and does some of its sums in a faster order.", "structures": "Relaxed in ωB97X-D3(BJ) and def2-TZVP (def2-SVP on C and H past 12 atoms), with core potentials beyond Kr, and with diffuse s and p functions for an anion. Differences of its forces gave the harmonic vibrations. Hirshfeld's charges and spins rest on spherical, spin-restricted Hartree–Fock atoms in their ground configurations, with fractional fillings.", "search": "A neutral's shapes, conformers and spins were searched with the learned potential OrbMol-v2, and then with DFT. Each ion was relaxed in its likely spins, first in def2-SVP, from the neutral's structure, from forms that the potential proposed and, with up to 8 atoms, from stretched and bent ones. It's the lowest form that any start reached, even if its bonds changed. Other isomers weren't searched for, and may lie lower.", "energies": "Differences of single points on those structures, with all electrons and scalar relativity (X2C), in x2c-TZVPPall with diffuse s, p and d functions (on H, x2c-TZVPall with a diffuse s). Each electronic state is the lowest found in ωB97X-D3(BJ), and the other methods start from it. Open shells are unrestricted, and so is a singlet where that was found to lower it. The main method is ωB97M-V, whose VV10 term is added after convergence, and B2GP-PLYP is a double hybrid. Each species has the spin that is lowest in ωB97M-V, unless all three other functionals put another lower. PBE0, and r²SCAN more so, tend to spread a hole or an extra electron too widely, which makes such ions too stable. An anion counts only if it holds its electron, in ωB97M-V and at its own structure, since the energy of one that doesn't depends on the basis.", "CCSD(T)": "On BHandHLYP's determinant of the same state, in x2c-QZVPPall with diffuse s to f functions (on H, x2c-TZVPPall with diffuse s and p). The empty orbitals are cut to the natural ones with fillings over about 10⁻⁴, and MP2 adds the rest. The valence is correlated, with the outer core of groups 1 to 12 and the filled d shell of groups 13 and 14. It isn't extrapolated to a complete basis.", "shared_terms": "Every method's value includes the same spin–orbit shift, from two-component X2C with Boettger's screening, in a split-valence basis, with 30% exact and 70% non-collinear Slater exchange, whose spin part is scaled where a transition metal's spin would otherwise change. In tests that scaling itself lowered a state by up to 0.14 eV (2% of an ionisation energy), and which states had it isn't recorded. The shift can also miss much of a degenerate level's lowering, which matters most in small radicals of heavy metals. Adiabatic values and thresholds are for 0 K, with the same unscaled zero-point energies. Vertical ones have none. An affinity is positive where the anion lies below the neutral.", "neutrals_whose_search_was_refined_in_PBE0-D3(BJ)_in_dft": ["Ti(OH)2", "OH"]}, "checks_against_measurements": ["On 24 measured vertical ionisation energies of transition metals' compounds (d⁰ and d¹⁰ halides and oxides, metallocenes and two carbonyls), ωB97M-V is off by a mean of 0.22 eV (2.3%), which passes the limit of 5% that was set beforehand, as do its trends. It had no case like this one, so this counts as unchecked.", "On 23 measured adiabatic ionisation energies of transition metals' compounds (small oxides, carbonyls, Cp compounds and three monofluorides), ωB97M-V is off by a mean of 0.22 eV (2.9%), which passes the limit of 5% that was set beforehand, as do its trends. It had no case like this one, so this counts as unchecked.", "On 36 measured adiabatic electron affinities of transition metals' compounds (mostly oxides and carbonyls, with only two halides), ωB97M-V is off by a mean of 0.20 eV (9.8%), which passes the limit of 12% that was set beforehand, as do its trends. It had no case like this one, so this counts as unchecked.", "On 14 measured vertical detachment energies (two thirds of them of metal halides' closed-shell anions), ωB97M-V is off by a mean of 0.13 eV (2.7%), but that is too few to judge. It gave no value for 1 more. Its mean signed error is -2.0%, and its largest is 0.22 eV. Its differences between related molecules are 17% off, and 5 of the 5 that are clearly not zero have the right sign. The other methods' mean errors are PBE0-D3(BJ) 11.1% on 14, r²SCAN-D4 15.0% on 14, B2GP-PLYP-D3(BJ) 5.4% on 14, CCSD(T) 1.2% on 14.", "On 16 measured thresholds of dissociative ionisation (of halomethanes, three hydrides and three carbonyls), ωB97M-V is off by a mean of 0.25 eV (2.1%), which passes the limit of 3% that was set beforehand, as do its trends. It had no case like this one, so this counts as unchecked.", "Vertical affinities and the other thresholds have no check of their own."], "check_of_the_search": "120 of these molecules, of up to 25 atoms, were drawn at random and calculated again from other starts, with twice the search. Of 63 main-group ones, 59 kept their ionisation energies and adiabatic affinity within 0.05 eV (about 0.5% of an ionisation energy), and in 1 a value changed by over 0.2 eV or only one search found the ion. Of 57 with a transition metal, 54 kept their ionisation energies and adiabatic affinity within 0.05 eV (about 0.5% of an ionisation energy), and in none a value changed by over 0.2 eV or only one search found the ion.", "check_in_a_second_code": "Psi4 1.11 repeated ωB97M-V's single points for 56 small molecules drawn at random, from its own first guess and with no search for the electronic state. Of 99 adiabatic ionisation energies and affinities, 88 agree within 0.02 eV (about 0.2% of an ionisation energy, or 1% of an affinity), and 9 differ by over 0.1 eV. In 8 of those Psi4's total energies are the higher, as they would be if it stopped in a higher state. The median difference is 0.3 meV. ", "doubts": ["Some of these results are doubtful; see the notes after them."], "ionisation": {"vertical_ionisation_energy": {"eV": {"ωB97M-V": 11.49, "PBE0-D3(BJ)": 11.36, "r²SCAN-D4": 11.03, "B2GP-PLYP-D3(BJ)": 11.82, "CCSD(T)": 11.84}, "agreement": "They agree on its sign, and span 0.81 eV (7% of ωB97M-V's).", "of_which_eV": {"spin–orbit": 0.0}}, "adiabatic_ionisation_energy": {"eV": {"ωB97M-V": 10.16, "PBE0-D3(BJ)": 10.02, "r²SCAN-D4": 9.93, "B2GP-PLYP-D3(BJ)": 10.43, "CCSD(T)": 10.38}, "agreement": "They agree on its sign, and span 0.50 eV (5% of ωB97M-V's).", "of_which_eV": {"zero-point": -0.03, "spin–orbit": 0.0}}, "the_ion's_relaxation_from_the_neutral's_structure_in_ωB97M-V_eV": -1.3, "the_orbital_that_is_emptied_in_ωB97M-V": {"percent_on": {"O 2p": 84, "Ti 3d": 13}, "rms_radius_Å": 1.1, "without_that_electron_it_is_a": "doublet"}}, "attachment": {"vertical_electron_affinity": {"eV": {"ωB97M-V": 0.91, "PBE0-D3(BJ)": 0.94, "r²SCAN-D4": 0.89, "B2GP-PLYP-D3(BJ)": 0.71, "CCSD(T)": 0.84}, "agreement": "They agree on its sign, and span 0.23 eV (25% of ωB97M-V's).", "of_which_eV": {"spin–orbit": 0.0}}, "adiabatic_electron_affinity": {"eV": {"ωB97M-V": 1.23, "PBE0-D3(BJ)": 1.2, "r²SCAN-D4": 1.17, "B2GP-PLYP-D3(BJ)": 1.0, "CCSD(T)": 1.14}, "agreement": "They agree on its sign, and span 0.23 eV (19% of ωB97M-V's).", "of_which_eV": {"zero-point": 0.05, "spin–orbit": 0.0}}, "anion's_vertical_detachment_energy": {"eV": {"ωB97M-V": 1.53, "PBE0-D3(BJ)": 1.49, "r²SCAN-D4": 1.37, "B2GP-PLYP-D3(BJ)": 1.17, "CCSD(T)": 1.33}, "agreement": "They agree on its sign, and span 0.36 eV (24% of ωB97M-V's).", "of_which_eV": {"spin–orbit": 0.0}}, "the_ion's_relaxation_from_the_neutral's_structure_in_ωB97M-V_eV": -0.27, "the_extra_electron's_orbital_in_the_relaxed_anion_in_ωB97M-V": {"percent_on": {"Ti 3d": 68, "Ti 4s": 26}, "rms_radius_Å": 1.5, "without_that_electron_it_is_a": "singlet"}}, "breaking": {"a_threshold_is": "The least energy that an electron has to bring, for two parts at rest in their lowest forms. An ion can appear later than that, since no barrier or rate of breaking is calculated, and attachment happens only at the molecule's resonances, which aren't calculated either. A negative threshold means that the step gives out energy. To break a bond into neutrals or an ion pair, an electron usually has to excite the molecule first, which can take several eV more than the energy given. Only the breaks that are listed were calculated, and another, such as one within a ligand or the loss of H2 or HX, may need less.", "breaks": [{"parts": [{"species": "Ti(OH)2", "name": "dihydroxotitanium", "spins": {"Ti(OH)2": "triplet"}, "notes": ["Its ions weren't calculated here."]}, {"species": "O", "name": "oxygen atom", "spins": {"O": "triplet", "O⁺": "quartet", "O⁻": "doublet"}, "in_ωB97M-V_eV": {"adiabatic ionisation energy": 13.79, "adiabatic electron affinity": 1.47}}], "thresholds": [{"bond dissociation energy at 0 K": "TiO(OH)2 → Ti(OH)2 + O", "eV": {"ωB97M-V": 6.63, "PBE0-D3(BJ)": 6.6, "r²SCAN-D4": 7.08, "B2GP-PLYP-D3(BJ)": 7.0, "CCSD(T)": 7.06}, "agreement": "They agree on its sign, and span 0.48 eV (7% of ωB97M-V's).", "of_which_eV": {"zero-point": -0.11, "spin–orbit": 0.0}}, {"dissociative ionisation": "e⁻ + TiO(OH)2 → Ti(OH)2 + O⁺ + 2 e⁻", "eV": {"ωB97M-V": 20.42, "PBE0-D3(BJ)": 20.43, "r²SCAN-D4": 20.77, "B2GP-PLYP-D3(BJ)": 20.65, "CCSD(T)": 20.56}, "agreement": "They agree on its sign, and span 0.35 eV (2% of ωB97M-V's).", "of_which_eV": {"zero-point": -0.11, "spin–orbit": 0.0}, "dissociation_energy_of_TiO(OH)2⁺_into_these_in_ωB97M-V_eV": 10.26}, {"dissociative attachment": "e⁻ + TiO(OH)2 → Ti(OH)2 + O⁻", "eV": {"ωB97M-V": 5.17, "PBE0-D3(BJ)": 5.24, "r²SCAN-D4": 5.59, "B2GP-PLYP-D3(BJ)": 5.63, "CCSD(T)": 5.67}, "agreement": "They agree on its sign, and span 0.50 eV (10% of ωB97M-V's).", "of_which_eV": {"zero-point": -0.11, "spin–orbit": 0.0}, "dissociation_energy_of_TiO(OH)2⁻_into_these_in_ωB97M-V_eV": 6.4}]}, {"parts": [{"species": "TiO(OH)", "name": "hydroxooxotitanium", "spins": {"TiO(OH)": "doublet", "TiO(OH)⁺": "singlet", "TiO(OH)⁻": "triplet"}, "in_ωB97M-V_eV": {"adiabatic ionisation energy": 7.23, "adiabatic electron affinity": 1.04}}, {"species": "OH", "name": "hydroxyl radical", "spins": {"OH": "doublet", "OH⁺": "triplet", "OH⁻": "singlet"}, "in_ωB97M-V_eV": {"adiabatic ionisation energy": 12.98, "adiabatic electron affinity": 1.7}}], "thresholds": [{"bond dissociation energy at 0 K": "TiO(OH)2 → TiO(OH) + OH", "eV": {"ωB97M-V": 5.15, "PBE0-D3(BJ)": 5.14, "r²SCAN-D4": 5.32, "B2GP-PLYP-D3(BJ)": 5.41, "CCSD(T)": 5.53}, "agreement": "They agree on its sign, and span 0.39 eV (8% of ωB97M-V's).", "of_which_eV": {"zero-point": -0.16, "spin–orbit": 0.0}}, {"dissociative ionisation": "e⁻ + TiO(OH)2 → TiO(OH)⁺ + OH + 2 e⁻", "eV": {"ωB97M-V": 12.38, "PBE0-D3(BJ)": 12.29, "r²SCAN-D4": 12.29, "B2GP-PLYP-D3(BJ)": 12.27, "CCSD(T)": 12.45}, "agreement": "They agree on its sign, and span 0.18 eV (1% of ωB97M-V's).", "of_which_eV": {"zero-point": -0.11, "spin–orbit": 0.0}, "dissociation_energy_of_TiO(OH)2⁺_into_these_in_ωB97M-V_eV": 2.22}, {"dissociative ionisation": "e⁻ + TiO(OH)2 → TiO(OH) + OH⁺ + 2 e⁻", "eV": {"ωB97M-V": 18.13, "PBE0-D3(BJ)": 18.1, "r²SCAN-D4": 18.31, "B2GP-PLYP-D3(BJ)": 18.34, "CCSD(T)": 18.45}, "agreement": "They agree on its sign, and span 0.35 eV (2% of ωB97M-V's).", "of_which_eV": {"zero-point": -0.2, "spin–orbit": 0.0}, "dissociation_energy_of_TiO(OH)2⁺_into_these_in_ωB97M-V_eV": 7.96}, {"dissociative attachment": "e⁻ + TiO(OH)2 → TiO(OH)⁻ + OH", "eV": {"ωB97M-V": 4.11, "PBE0-D3(BJ)": 3.97, "r²SCAN-D4": 4.1, "B2GP-PLYP-D3(BJ)": 4.34, "CCSD(T)": 4.33}, "agreement": "They agree on its sign, and span 0.37 eV (9% of ωB97M-V's).", "of_which_eV": {"zero-point": -0.18, "spin–orbit": 0.0}, "dissociation_energy_of_TiO(OH)2⁻_into_these_in_ωB97M-V_eV": 5.35}, {"dissociative attachment": "e⁻ + TiO(OH)2 → TiO(OH) + OH⁻", "eV": {"ωB97M-V": 3.45, "PBE0-D3(BJ)": 3.56, "r²SCAN-D4": 3.71, "B2GP-PLYP-D3(BJ)": 3.68, "CCSD(T)": 3.75}, "agreement": "They agree on its sign, and span 0.30 eV (9% of ωB97M-V's).", "of_which_eV": {"zero-point": -0.16, "spin–orbit": 0.0}, "dissociation_energy_of_TiO(OH)2⁻_into_these_in_ωB97M-V_eV": 4.68}, {"ion pair": "e⁻ + TiO(OH)2 → TiO(OH)⁺ + OH⁻ + e⁻", "eV": {"ωB97M-V": 10.68, "PBE0-D3(BJ)": 10.71, "r²SCAN-D4": 10.68, "B2GP-PLYP-D3(BJ)": 10.53, "CCSD(T)": 10.67}, "agreement": "They agree on its sign, and span 0.18 eV (2% of ωB97M-V's).", "of_which_eV": {"zero-point": -0.11, "spin–orbit": 0.0}}]}], "notes": ["Some or all of the channels that give an ion of Ti(OH)2 are missing here, and they may need much less than those given."]}, "structures": [{"species": "TiO(OH)2", "spin": "singlet", "starts_relaxed": {"by the learned potential": 32, "by DFT": 5}, "in_ωB97X-D3(BJ)": {"parts": [{"part": "Ti", "count": 1, "Hirshfeld_charge_e": 0.83}, {"part": "O", "count": 1, "distances_Å": {"Ti–O": 1.601}, "Hirshfeld_charge_e": -0.42}, {"part": "OH", "count": 2, "distances_Å": {"Ti–O": 1.832}, "Hirshfeld_charge_e": -0.2}], "angles_degrees": {"O–Ti–O": [118, 123]}, "zero_point_energy_eV": 0.805, "harmonic_wavenumbers_cm⁻¹": "57 197 228 490 495 510 530 698 803 1104 3937 3940", "atoms_Å": "Ti 0.000 0.000 0.000; O -1.484 -0.004 -0.602; O 0.259 -0.670 1.686; H -0.343 -1.047 2.329; O 1.356 0.681 -1.027; H 1.368 1.063 -1.905"}}, {"species": "TiO(OH)2⁺", "spin": "doublet", "⟨S²⟩_in_ωB97M-V": 0.76, "starts_relaxed": {"by the learned potential": 26, "by DFT": 7}, "in_ωB97X-D3(BJ)": {"parts": [{"part": "Ti", "count": 1, "Hirshfeld_charge_e": 1.08, "Hirshfeld_spin": -0.03}, {"part": "O", "count": 1, "distances_Å": {"Ti–O": 1.781}, "Hirshfeld_charge_e": -0.08, "Hirshfeld_spin": 0.95}, {"part": "OH", "count": 2, "distances_Å": {"Ti–O": 1.72}, "Hirshfeld_charge_e": 0.0, "Hirshfeld_spin": 0.04}], "angles_degrees": {"O–Ti–O": [109, 110, 123]}, "zero_point_energy_eV": 0.774, "harmonic_wavenumbers_cm⁻¹": "120 178 200 311 418 464 500 792 885 937 3832 3847", "atoms_Å": "Ti 0.000 0.000 0.000; O -1.316 -1.199 0.056; O -0.003 0.925 1.450; H -0.020 1.660 2.075; O 0.059 0.712 -1.564; H 0.068 1.346 -2.293"}}, {"species": "TiO(OH)2⁻", "spin": "doublet", "⟨S²⟩_in_ωB97M-V": 0.75, "starts_relaxed": {"by the learned potential": 26, "by DFT": 7}, "in_ωB97X-D3(BJ)": {"parts": [{"part": "Ti", "count": 1, "Hirshfeld_charge_e": 0.28, "Hirshfeld_spin": 0.98}, {"part": "O", "count": 1, "distances_Å": {"Ti–O": 1.668}, "Hirshfeld_charge_e": -0.59, "Hirshfeld_spin": -0.01}, {"part": "OH", "count": 2, "distances_Å": {"Ti–O": 1.93}, "Hirshfeld_charge_e": -0.34, "Hirshfeld_spin": 0.01}], "angles_degrees": {"O–Ti–O": [119, 121]}, "zero_point_energy_eV": 0.753, "harmonic_wavenumbers_cm⁻¹": "82 164 198 346 365 474 489 544 653 951 3936 3937", "atoms_Å": "Ti 0.000 0.000 0.000; O -1.553 0.000 -0.609; O 0.323 -0.710 1.765; H -0.399 -1.063 2.286; O 1.434 0.719 -1.073; H 1.259 1.072 -1.945"}}], "notes_on_the_results": {"doubts": ["ωB97M-V is 0.50 eV from CCSD(T) for e⁻ + TiO(OH)2 → Ti(OH)2 + O⁻ (and over 0.35 eV for the vertical ionisation energy and 2 more thresholds), so the main value is unsure.", "CCSD(T) is unsure, since its triples move it by 0.99 eV for e⁻ + TiO(OH)2 → Ti(OH)2 + O⁺ + 2 e⁻ (and over 0.6 eV for 2 more thresholds).", "The singlet of TiO(OH)⁻ lies too close to its triplet to be sure of its spin."]}, "run_times": ["search over shapes, conformers and spins, with the learned potential OrbMol-v2, 2 runs (4 to 6 atoms): 20 to 28 s each on 4 vCPUs (AMD EPYC).", "ωB97X-D3(BJ) relaxations of a neutral species, with its vibrations, and its single points in four functionals and with spin–orbit coupling, and its ions at that structure, its Hartree–Fock orbitals and its dipole in small fields, in PySCF, 4 runs (1 to 6 atoms): 21 to 385 s each on 4 vCPUs (AMD EPYC, Intel Xeon).", "CCSD(T) in a quadruple-zeta basis, in PySCF, 10 runs (4 to 6 atoms): 27 to 778 s each on 8 vCPUs (AMD EPYC, Intel Xeon).", "search over the ions' shapes, conformers and spins, with the learned potential OrbMol-v2, 2 runs (4 to 6 atoms): 25 to 41 s each on 4 vCPUs (AMD EPYC, Intel Xeon).", "ωB97X-D3(BJ) relaxations of a cation, with its vibrations, and its single points in four functionals and with spin–orbit coupling, in PySCF, 4 runs (1 to 6 atoms): 7 to 931 s each on 4 vCPUs (AMD EPYC).", "ωB97X-D3(BJ) relaxations of an anion, with its vibrations, and its single points in four functionals and with spin–orbit coupling, in PySCF, 4 runs (1 to 6 atoms): 10 to 471 s each on 4 vCPUs (AMD EPYC).", "ωB97X-D3(BJ) relaxations of a neutral species, with its vibrations, and its single points in four functionals and with spin–orbit coupling, in PySCF (5 atoms): 283 s on 4 vCPUs (AMD EPYC).", "CCSD(T) in a quadruple-zeta basis, in PySCF, 6 runs (1 to 2 atoms): 5 to 10 s each on 4 vCPUs (AMD EPYC)."]}